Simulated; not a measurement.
{"formula": "La4AgAuN", "space_group": "Cmcm", "property": "Mössbauer parameters", "of": {"nucleus": "197Au"}, "method": {"name": "r²SCAN", "program": "dft", "known_error": "Those of linear gold(I) were 11 to 38% too small, and those of square-planar gold(III) up to 1.9 mm/s off, most of all where the measured one is near zero."}, "notes": ["Spin–orbit coupling is left out, which can move the gradients at and beside Au. In our tests it moved some heavy elements' by next to nothing, and Bi's in Bi₂Se₃ by over half.", "The line was fitted to shifts from −1.47 to +2.45 mm/s, so one outside that range may be further off."], "structure": {"cell": {"a": 7.212, "b": 14.986, "c": 7.213}, "sites": [["La", "4c", 0, 0.0713, 0.25], ["La", "4c", 0, 0.4237, 0.25], ["La", "8d", 0.25, 0.25, 0], ["Ag", "4c", 0, 0.6213, 0.25], ["Au", "4c", 0, 0.8759, 0.25], ["N", "4c", 0, 0.2535, 0.25]], "relaxed_in": "r²SCAN", "starting_structure": "a calculated one from the Alexandria database"}, "values": {"sites": {"Au": {"isomer_shift_mm_per_s": null, "quadrupole_splitting_mm_per_s": 3.79, "Vzz_1e21_V_per_m2": 35.7, "asymmetry": 0.04, "Vzz_axis": "along b (towards a neighbouring La)"}}}, "ground_state": {"method": "r²SCAN", "program": "dft", "energy_above_hull_meV_per_atom": 67, "magnetic_order": "none"}, "notes_on_the_results": {"notes": ["The parameters are for atoms at rest. Velocities are for the γ ray of 77.3 keV. The splitting has the sign of eQVzz, for the ground level's tabulated quadrupole moment Q of +547 mb (Stone, IAEA, INDC(NDS)-0833, 2021).", "At Au the isomer shift comes out as +7.13 mm/s.", "By Löwdin's projections in the DFT code, Au's d orbitals hold 9.55 electrons, and dxy + dx²−y² − (dxz + dyz)/2 − dz² is +0.03, with z along the axis of Vzz. These counts move charge from anions to cations, so they compare only between sites with like neighbours, and to about 0.03 electron. A positive imbalance makes Vzz more positive, but uneven p orbitals, which aren't counted, often outweigh it.", "The isomer shift is against a source in Pt, from the density at the nucleus by a straight line that is fitted to the measured shifts of 12 sites. It misses those by nearly a fifth of their range, so the shift isn't given as a value."]}, "run_times": {"this_property": ["r²SCAN single point with electric field gradients (14 atoms, 560 k-points): 2.0 min on 4 vCPUs (Intel Xeon).", "r²SCAN single point with electric field gradients on a coarser k-mesh as a check (14 atoms, 300 k-points): 76 s on 4 vCPUs (Intel Xeon).", "r²SCAN single point (14 atoms, 300 k-points): 39 s on 16 vCPUs (Intel Xeon).", "Together these used 24 vCPU-minutes."]}}